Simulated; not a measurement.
{"formula": "LiAlH4", "space_group": "P2_1/c", "property": "Seebeck coefficient against doping and temperature", "of": {"carriers": "electrons"}, "method": {"name": "Boltzmann equation at a constant relaxation time, on HSE06's bands with spin–orbit coupling, as our own script fitted them to its levels and r²SCAN's", "program": "The DFT code and BoltzTraP2 26.3.1", "known_error": "In our only tests with gaps over 1 eV in r²SCAN, on three oxides and TiCoSb, whose gaps reach 2.2 eV, it fell short of all 14 measured coefficients, typically by a third."}, "notes": ["BoltzTraP2 interpolated the bands from 469 k-points that symmetry leaves distinct, and misses further points near the edges by about 2 meV.", "Each mass is that of one parabolic band with as many electrons and the same conductivity or Seebeck coefficient.", "The values without an axis are for grains of all orientations side by side. In so low a symmetry the axes are the conductivity's principal ones, which are found anew at each doping and temperature.", "While one sign of carrier conducts, the coefficient depends on how the relaxation time changes with energy, and not on its length. The second set of values has scattering in proportion to the density of states, which in doped crystals missed measurements by more, nearly always falling short, and sometimes had the wrong sign.", "Doping only moves the Fermi level in the static crystal's bands, which is crude at 10²¹ per cm³. Phonon drag and polarons are left out, and whether the crystal can be so doped or so heated isn't calculated.", "The remaining notes are on the crystal's structure and ground state.", "A real form can lie above another if it is made at high pressure or temperature. DFT can also misrank two forms, as r²SCAN puts rutile above anatase, and hcp Co above bcc.", "The gap in r²SCAN is typically 20 to 30% too narrow, by our tests."], "caution": "Some of these results are doubtful; see the notes after them.", "values": {"net_doping_per_cm3": [1e+18, 1e+19, 1e+20, 1e+21], "seebeck_coefficient_microvolt_per_K": {"300 K": [-515, -319, -147, -59], "600 K": [-636, -439, -252, -112], "900 K": [-711, -513, -320, -153]}, "seebeck_coefficient_with_scattering_by_density_of_states_microvolt_per_K": {"300 K": [-458, -262, -81, -14], "600 K": [-544, -347, -157, -36], "900 K": [-610, -412, -219, -67]}, "seebeck_coefficient_by_axis_microvolt_per_K": {"best conducting": {"300 K": [-509, -312, -132, -68], "600 K": [-607, -409, -220, -124], "900 K": [-725, -528, -334, -162]}, "second": {"300 K": [-518, -323, -156, -36], "600 K": [-652, -455, -268, -86], "900 K": [-679, -481, -289, -134]}, "third": {"300 K": [-527, -332, -172, -72], "600 K": [-673, -476, -288, -125], "900 K": [-739, -541, -345, -163]}}, "conductivity_over_relaxation_time_1e18_per_ohm_m_s": {"300 K": [0.045, 0.45, 4.4, 32], "600 K": [0.039, 0.39, 3.8, 29], "900 K": [0.033, 0.33, 3.2, 27]}, "conductivity_over_relaxation_time_by_axis_1e18_per_ohm_m_s": {"best conducting": {"300 K": [0.07, 0.7, 6.6, 40], "600 K": [0.052, 0.52, 4.8, 37], "900 K": [0.038, 0.38, 3.8, 34]}, "second": {"300 K": [0.045, 0.45, 4.5, 31], "600 K": [0.043, 0.43, 4.2, 28], "900 K": [0.038, 0.37, 3.5, 25]}, "third": {"300 K": [0.021, 0.21, 2.1, 25], "600 K": [0.023, 0.23, 2.3, 23], "900 K": [0.022, 0.22, 2.2, 21]}}, "fermi_level_above_the_conduction_band_bottom_eV": {"300 K": [-0.09, -0.03, 0.06, 0.21], "600 K": [-0.25, -0.12, 0.0, 0.19], "900 K": [-0.43, -0.25, -0.07, 0.15]}, "conductivity_mass_in_electron_masses": {"300 K": [0.62, 0.62, 0.64, 0.89], "600 K": [0.72, 0.72, 0.75, 0.96], "900 K": [0.86, 0.87, 0.89, 1.1]}, "seebeck_mass_in_electron_masses": {"300 K": [1.2, 1.2, 1.3, 2.0], "600 K": [1.5, 1.5, 1.6, 2.1], "900 K": [1.8, 1.8, 1.8, 2.1]}, "highest_power_factor_over_relaxation_time_1e10_W_per_m_K2_s": {"300 K": 13, "600 K": 37, "900 K": 62}, "doping_at_that_power_factor_per_cm3": {"300 K": 5e+20, "600 K": 8e+20, "900 K": 1e+21}, "seebeck_coefficient_at_that_power_factor_microvolt_per_K": {"300 K": -83, "600 K": -123, "900 K": -153}, "with_a_coefficient_of_at_least_100_microvolt_per_K": {"highest_power_factor_over_relaxation_time_1e10_W_per_m_K2_s": {"300 K": 12}, "doping_at_that_power_factor_per_cm3": {"300 K": 3e+20}, "seebeck_coefficient_at_that_power_factor_microvolt_per_K": {"300 K": -100}}, "gap_of_these_bands_eV": 5.73}, "structure": {"cell": {"a": 4.81, "b": 7.787, "c": 7.768, "beta": 112.1}, "sites": [["Li", "4e", 0.0745, 0.0357, 0.3263], ["Al", "4e", 0.3586, 0.7017, 0.5684], ["H", "4e", 0.1424, 0.6287, 0.0222], ["H", "4e", 0.2571, 0.5817, 0.3857], ["H", "4e", 0.2982, 0.2365, 0.373], ["H", "4e", 0.3217, 0.599, 0.7391]], "relaxed_in": "r²SCAN", "starting_structure": "a measured one, of the deuterated compound, from the Crystallography Open Database"}, "ground_state": {"method": "r²SCAN", "program": "dft", "energy_above_hull_meV_per_atom": 28, "magnetic_order": "none"}, "notes_on_the_results": {"notes": ["The bands are r²SCAN's, corrected by a fit to HSE06's own levels at 59 k-points. Near the edges the fit misses a point that is left out of it by about 2 meV, on average.", "The bands have a gap of 5.73 eV, against a gap of 5.14 eV in r²SCAN with spin–orbit coupling.", "Within 0.3 eV of their bottom, the conduction bands have minima at the zone-boundary point k = (0.5, 0.5, 0) (one valley, shared by 2 bands), at the zone-boundary point k = (0.5, 0, 0) (one valley, 0.10 eV higher), at a point near k = (0.48, 0, −0.59) (2 valleys, 0.12 eV higher) and at a point near k = (0, 0.25, 0) (2 valleys, 0.27 eV higher). Here k is in the reciprocal axes of the conventional cell. Valleys with a barrier of under 15 meV between them count as one.", "The highest power factor is sought among the dopings of 10¹⁷ to 10²¹ per cm³ that give the coefficient the carriers' own sign, and leave the Fermi level within 0.5 eV of the gap. At 900 K it is still rising at one of those limits. At 300 K its coefficient is under 100 μV/K in size, so the carriers' own conduction of heat would leave a poor thermoelectric.", "The remaining notes are on the crystal's structure and ground state.", "The crystal lies 28 meV per atom above another structure of this formula, one from our own calculations in space group P2_1/c too but with its atoms arranged differently."]}, "run_times": {"this_property": ["r²SCAN+SOC single point with band energies, 8 runs (24 atoms, 45 k-points): from 5 s (bands at 7 k-points) to 72 s (bands at 239 k-points) on 16 vCPUs, summing to 2.7 min.", "Gaussian-process model of a hybrid's correction to the bands, 3 runs: 1 to 2 s each on 4 vCPUs (AMD EPYC), summing to 5 s.", "HSE06+SOC single point with band energies, 2 runs (24 atoms, 24 k-points, light settings): 94 s (bands at 20 k-points) and 2.4 min (bands at 28 k-points) on 16 vCPUs (Intel Xeon).", "BoltzTraP2, band interpolation and Boltzmann transport (24 atoms, 12 bands, 469 irreducible k-points): 17 s on 4 vCPUs (AMD EPYC).", "BoltzTraP2, band interpolation and search for valleys (24 atoms, 12 bands, 469 irreducible k-points): 13 s on 4 vCPUs (AMD EPYC).", "Together these used 1.8 vCPU-hours."]}}